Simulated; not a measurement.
{"formula": "Ca2MgSi2", "space_group": "P4/mbm", "property": "orbital make-up of the electronic states", "method": {"name": "r²SCAN, with Löwdin's projections of the states", "program": "our DFT code", "known_error": "In our tests on 61 crystals, our DFT code and VASP agreed within 0.05 eV on a centre and 1 point on a share nine times in ten, but another choice of orbitals often changes a share by 10 to 60% of itself, and typically moves a centre by 0.1 eV, or by 0.3 for an early metal's d and 0.7 for a metal's p."}, "notes": ["Our DFT code projects the states on free atoms' orbitals, made orthogonal by Löwdin's method, and our own script averages over energy, so counts and shares are approximate.", "A shell's centre is the mean energy of the middle 80% of its filled states, over all its element's atoms, and its marks are the means around their 10% and 90% points. Its count includes its share of the bonds, so a formally empty shell has one too.", "Energies are from the Fermi level, and states are counted down to −17 eV. A shell may have gaps between its marks, so its centre is a mean and needn't be a level. Weight in a distant band can pull a mark far out, and the centre too.", "Densities of states are of both spins, and are converged to about 5%, except beside narrow peaks and in dips. Those at the Fermi level are averaged over about 0.1 eV, so beside a steep edge they take in its tail.", "The rest of the states lies in shells that aren't named, such as most elements' outer s, or in no orbital, as between the atoms. Most metals' empty p shells aren't projected on, so their neighbours' counts and shares take in part of that weight.", "The empty d shell of Ca is projected on for the shares, and not for the counts.", "The d shell of Ca is wide enough to take in part of the neighbours' states, so its weight at the Fermi level can be too high."], "caution": "The crystal's structure or ground state is in some doubt; see the notes after the results.", "structure": {"cell": {"a": 7.238, "c": 4.483}, "sites": [["Ca", "4g", 0.1745, 0.6745, 0], ["Mg", "2b", 0, 0, 0.5], ["Si", "4h", 0.3835, 0.8835, 0.5]], "relaxed_in": "r²SCAN", "starting_structure": "a calculated one from the Alexandria database"}, "values": {"filled_shells": {"Si 3p": {"electrons_per_atom": 3.8, "centre_eV": -2.1, "lower_mark_eV": -4.7, "upper_mark_eV": -0.6}}, "states_at_the_fermi_level_per_eV_per_atom": 0.46, "mean_states_per_eV_per_atom_in_ranges_from_the_fermi_level": {"−1.5 to 0 eV": 0.51, "−0.3 to 0 eV": 0.42, "0 to 0.3 eV": 0.37, "0 to 1.5 eV": 0.31}, "shares_at_the_fermi_level_percent": {"Si 3p": 48, "Ca 3d": 40, "the rest": 12}, "states_at_the_fermi_level_per_eV_per_atom_of_its_element": {"Ca 3d": 0.46, "Si 3p": 0.55}}, "ground_state": {"method": "r²SCAN", "program": "our DFT code", "energy_above_hull_meV_per_atom": 87, "magnetic_order": "ferromagnetic"}, "notes_on_the_results": {"notes": ["Within 1.5 eV of the Fermi level the density of states, per eV and atom and averaged over about 0.1 eV, is highest (0.76) at the lower end of that range. Within 1.5 eV of the Fermi level it is lowest (0.18) at +1.15 eV.", "The remaining notes are on the crystal's structure and ground state.", "DFT often gives a metal weak moments that the real one lacks, so this one's may not be real."]}, "run_times": {"this_property": ["Our DFT code, r²SCAN single point with density of states, 2 runs (10 atoms, 200 k-points, 1,215-point k-mesh for the density of states, spin-polarised): 15 to 37 s each on 16 vCPUs.", "Of these, the runs added for the analysis of the shells (methods run: r²SCAN) used 9.9 vCPU-minutes.", "Of these, the runs added for the analysis of the Fermi level (methods run: r²SCAN) used 4.0 vCPU-minutes.", "A calculation may also rest on runs that weren't added for it."]}}